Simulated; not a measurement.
{"formula": "BaNdMn2O5", "space_group": "P4/mmm", "property": "altermagnetism and spin splitting", "method": {"name": "r²SCAN+U (U = 1.7 eV on Mn)", "program": "our DFT code", "known_error": "Its classing of a given order agreed with a second analysis for all 137 antiferromagnets in our tests, so it is as sure as the calculated order and structure."}, "notes": ["These values belong to the calculated collinear order, which may well not be the real one, and another order would have others.", "In the calculated order, spins are opposed in all of the Mn–Mn pairs at 3.68 Å and in none at 3.98 Å. The real crystal's pattern can be another.", "The class leaves out the moments of the 4f electrons that are held in the core, and so holds only while those have no order of their own.", "The remaining notes are on the crystal's structure and ground state.", "Nd is calculated as trivalent, with its 4f electrons held in the core, so their moment and levels are left out. Its PAW file is pslibrary's, regenerated with an added f projector that was set by agreement with VASP.", "r²SCAN+U can choose the wrong magnetic order, or give one to a crystal that really has none."], "caution": "The crystal's structure or ground state is in some doubt; see the notes after the results.", "values": {"is_altermagnet_without_4f_moments": false, "largest_spin_moment_within_a_sphere_without_4f_moments_μB": 3.69}, "structure": {"cell": {"a": 3.981, "c": 7.709}, "sites": [["Ba", "1a", 0, 0, 0], ["Nd", "1b", 0, 0, 0.5], ["Mn", "2h", 0.5, 0.5, 0.2614], ["O", "1c", 0.5, 0.5, 0], ["O", "4i", 0, 0.5, 0.3057]], "relaxed_in": "r²SCAN+U (U = 1.7 eV on Mn)", "starting_structure": "a calculated one from the Materials Project"}, "ground_state": {"method": "r²SCAN+U", "program": "our DFT code", "energy_above_hull_meV_per_atom": 0, "magnetic_order_without_4f_moments": "antiferromagnetic", "kind_of_order_is_decided_in_this_method": false}, "notes_on_the_results": {"notes": ["It isn't an altermagnet, since an inversion takes one spin's atoms to the other's, which makes the two spins' bands the same at every k-point. None of the orders that were searched is one.", "The remaining notes are on the crystal's structure and ground state.", "The Mn ions lie on a symmetry axis and, by a rough count from the net moment, may have their d level partly filled, and no run started from a Jahn–Teller distortion that alternates from ion to ion. So r²SCAN+U could have missed a gap that needs such a distortion, or an order of the orbitals or charges.", "The crystal comes out as a metal with its U, which suits insulators: a U favours moments, and an order of charges or orbitals that would open a gap can be missed."]}}